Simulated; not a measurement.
{"formula": "ScCrF6", "space_group": "Fm-3m", "property": "relaxed structure and formation energy", "method": {"name": "r²SCAN+U (U = 1 eV on Cr)", "program": "dft", "known_error": "On oxides and halides with a U in our tests, it missed measured formation enthalpies by 0.03 eV per atom and volumes by 1% on average. Its competing phases and elements may have used any of our builds. Put on one zero, their energies agreed within 0.13 meV per atom in nine of ten, but about one magnetic run in fifty ended in another state."}, "notes": ["The hull is built from a list of measured and predicted phases of these elements, in the same method. Most of those were relaxed by a learned potential and then loosely by DFT, which in a few left the potential's cell as it was.", "The energies of the metals with a U, and of O₂, F₂ and Cl₂, each have a shift that is fitted to measured formation enthalpies.", "In our tests on fluorides of Cr and Co, the method favoured the metal's higher valence by about 0.2 eV per metal atom, which bears on the energy above the hull.", "The formation energy is relative to hcp Sc (ferromagnetic in r²SCAN, unlike the real metal; the moments lower that metal by about 40 meV per Sc atom), Cr's fitted energy and F₂'s fitted energy.", "Its gap is called direct or indirect in the zone of the magnetic cell, which is twice as large as the crystal's primitive cell and folds its bands.", "In our tests on five chlorides and bromides, the gap in r²SCAN with a U was up to 1.5 eV too narrow. We have tested no fluoride, whose gap may be several eV too narrow.", "r²SCAN+U can choose the wrong magnetic order, or give one to a crystal that really has none."], "caution": "Some of these results are doubtful; see the notes after them.", "structure": {"cell": {"a": 7.832}, "sites": [["Sc", "4a", 0, 0, 0], ["Cr", "4b", 0.5, 0.5, 0.5], ["F", "24e", 0.2567, 0, 0]], "relaxed_in": "r²SCAN+U (U = 1 eV on Cr)", "before_relaxation": {"source": "a calculated one, made by putting other elements into a structure from the Materials Project or the Crystallography Open Database and relaxing it with the learned potential PET-OMat", "space_group": "Fm-3m", "cell": {"a": 7.948}, "sites": [["Sc", "4a", 0, 0, 0], ["Cr", "4b", 0.5, 0.5, 0.5], ["F", "24e", 0.2553, 0, 0]]}}, "values": {"formation_energy_eV_per_atom": -3.654, "energy_above_hull_meV_per_atom": 7, "band_gap_eV": 3.76, "gap_is_direct": false, "least_direct_gap_eV": 3.82, "density_g_per_cm3": 2.92, "volume_Å3_per_atom": 15.01, "magnetic_order": "antiferromagnetic", "kind_of_order_is_decided_in_this_method": true, "net_moment_μB_per_formula_unit": 0.0, "dimensions_of_bonding": 3, "is_polar": false, "nearest_neighbours_Å": {"Cr–F": 1.91, "Sc–F": 2.01}, "neighbours": {"Sc": "6 F at 2.01 Å [ScF₆ octahedron]", "Cr": "6 F at 1.91 Å [CrF₆ octahedron]", "F": "1 Cr at 1.91 Å and 1 Sc at 2.01 Å (Cr–F–Sc 180°)"}, "shortest_distances_of_other_pairs_Å": {"Sc–Cr": 3.92}, "lowest_mixture_of_other_formulas": [{"formula": "CrF3", "space_group": "R-3c", "share_of_atoms": 0.5, "formation_energy_eV_per_atom": -3.044, "structure_is_from": "the Materials Project"}, {"formula": "ScF3", "space_group": "Pm-3m", "share_of_atoms": 0.5, "formation_energy_eV_per_atom": -4.272, "structure_is_from": "the Materials Project"}], "energy_above_that_mixture_meV_per_atom": 4}, "notes_on_the_results": {"notes": ["A learned potential took the relaxation's first steps, and DFT finished it. Its relaxation looked for no distortion of lower symmetry, except any that an order of spins or orbitals brings. A separate calculation of its harmonic phonons, in the same method, gave an imaginary mode. That may mean that the crystal would distort at 0 K, but in a metal or a magnet it can also be only an error of that calculation. These values are for the structure as given.", "Through its 6 F, Sc shares corners with 6 Cr. Through its 6 F, Cr shares corners with 6 Sc.", "The crystal lies 7 meV per atom above another structure of this formula, one from our own calculations in space group R-3. That structure has a formation energy of −3.661 eV per atom and 13.4 Å³ per atom, and is listed with 8 atoms in its primitive cell. On its own mesh of k-points, that structure's gap is 3.8 eV in r²SCAN+U (a full calculation may find another magnetic order, and a gap that differs by about 1 eV).", "The relaxed crystal is itself among the listed phases, one from OQMD.", "Occupations of the d shells' natural orbitals, out of 1 for each spin, with U = 1 eV on Cr: Cr, majority 0.97 × 3, 0.23 × 2 and minority 0.19 × 2, 0.08 × 3."]}, "run_times": {"relaxation_and_ground_state": ["r²SCAN+U single point, 6 runs (spin-polarised): from 4 s (8 atoms, 4×4×4 k-mesh, light settings) to 9 s (16 atoms, 32 k-points, light settings) on 4 vCPUs (AMD EPYC), summing to 41 s.", "r²SCAN+U single point (16 atoms, 216 k-points, spin-polarised): 12 s on 16 vCPUs (AMD EPYC).", "r²SCAN+U relaxation (8 atoms, 4×4×4 k-mesh, spin-polarised, 5 steps): 9 s on 4 vCPUs (AMD EPYC).", "r²SCAN+U single point (8 atoms, 4×4×4 k-mesh, light settings): 4 s on 4 vCPUs (AMD EPYC).", "r²SCAN+U single point with band energies, 2 runs (16 atoms, 216 k-points, spin-polarised): 9 s (bands at 19 k-points) and 12 s (bands at 49 k-points) on 16 vCPUs (AMD EPYC).", "Together these used 12 vCPU-minutes."]}}